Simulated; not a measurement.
{"formula": "Ta2Co3Ga", "space_group": "P6_3/mmc", "property": "electric field gradients and quadrupole couplings", "method": {"name": "r²SCAN", "program": "dft", "known_error": "In our tests on 74 crystals, none a known magnet or with a U, 83 quadrupole couplings lay typically 10% from the measured ones, but small ones can be far off, and in four salts with nearly degenerate d orbitals Fe's Mössbauer splittings were mostly 1.6 to 3 times too large."}, "notes": ["The gradients are for atoms at rest. Vzz is the tensor's principal value of largest size. A coupling is the size of eQVzz/h, for the isotope's tabulated quadrupole moment Q (Stone, IAEA, INDC(NDS)-0833, 2021).", "Spin–orbit coupling is left out, which can move the gradients at and beside Ta. In our tests it moved some heavy elements' by next to nothing, and Bi's in Bi₂Se₃ by over half.", "The gradients are those of the magnetic state, whose order, uneven filling of the orbitals or slight distortion can give a site a gradient or an asymmetry that the structure's symmetry forbids. Where it makes a site's atoms differ, the largest is given. An NQR line leaves out the hyperfine field of that order, which would split it.", "The remaining notes are on the crystal's structure and ground state.", "r²SCAN puts the magnetic metals Cr, Fe and Co too low in energy beside many of their compounds, so one that has been made can seem unstable, most of all where that element is among its competing phases.", "r²SCAN can give a metal moments that are too large, or that the real one lacks, and can choose the wrong order."], "caution": "Some of these results are doubtful; see the notes after them.", "values": {"sites": {"Ta": {"Vzz_1e21_V_per_m2": -10.2, "asymmetry": 0.0, "isotope": "181Ta", "quadrupole_coupling_size_MHz": 781, "highest_NQR_line_MHz": 167}, "Co": {"Vzz_1e21_V_per_m2": -2.48, "asymmetry": 0.05, "isotope": "59Co", "quadrupole_coupling_size_MHz": 25.2, "highest_NQR_line_MHz": 5.4}, "Ga": {"Vzz_1e21_V_per_m2": -0.29, "asymmetry": 0.0, "Vzz_axis": "along c", "isotope": "69Ga", "quadrupole_coupling_size_MHz": 1.22, "highest_NQR_line_MHz": 0.608}}}, "structure": {"cell": {"a": 4.825, "c": 8.082}, "sites": [["Ta", "4f", "1/3", "2/3", 0.0695], ["Co", "6h", 0.827, 0.654, 0.25], ["Ga", "2a", 0, 0, 0]], "relaxed_in": "r²SCAN", "starting_structure": "a calculated one from the Materials Project"}, "ground_state": {"method": "r²SCAN", "program": "dft", "energy_above_hull_meV_per_atom": 103, "magnetic_order": "ferromagnetic"}, "notes_on_the_results": {"notes": ["By Löwdin's projections, Ga's p orbital along the axis of Vzz holds 0.99 electrons, and the two across it 0.99 each on average. These counts move charge from anions to cations, so they compare only between sites with like neighbours, and to about 0.03 electron. In our tests an imbalance of under 0.2 electron followed the gradient poorly.", "At Ta and Co, a coarser mesh of k-points may change the gradient by up to a quarter, or by 0.04 × 10²¹ V/m² where it is small."]}, "run_times": {"this_property": ["r²SCAN single point with electric field gradients, 2 runs (12 atoms, spin-polarised): 22 s (600 k-points) and 37 s (1,352 k-points) on 16 vCPUs (AMD EPYC).", "r²SCAN single point (12 atoms, 600 k-points, spin-polarised): 20 s on 16 vCPUs (AMD EPYC).", "Together these used 21 vCPU-minutes."]}}